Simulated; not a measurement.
{"formula": "YIrAl", "space_group": "Pnma", "property": "vacancy", "of": {"defect": "Al vacancy", "charge": 0}, "method": {"name": "r²SCAN supercell, relaxed in a fixed cell", "program": "dft", "known_error": "In 25 pure metals the vacancy's energy was 0.3 eV from the measured one on average and up to 1.1 eV off; no alloy or metallic compound was checked, and of magnetic compounds only two oxides, whose O vacancies were 0.3 and 0.9 eV too high."}, "notes": ["It is in a supercell of 48 atoms that repeats every 10.5 Å.", "In the compound the chemical potential of Al is at most its element's, and wherever it is lower, the vacancy costs less by as much.", "The values leave out spin–orbit coupling."], "values": {"formation_energy_with_its_atom_put_in_its_element_eV": 2.67, "the_same_with_no_atom_moved_eV": 2.97, "element_as": "fcc Al (space group Fm-3m)", "change_of_net_moment_muB": 0.0}, "structure": {"cell": {"a": 6.872, "b": 4.218, "c": 7.904}, "sites": [["Y", "4c", 0.0313, 0.25, 0.1794], ["Ir", "4c", 0.27, 0.25, 0.8794], ["Al", "4c", 0.1386, 0.25, 0.5603]], "relaxed_in": "r²SCAN", "starting_structure": "a calculated one from the Materials Cloud three-dimensional crystals database, as copied in the data set Massive Atomic Diversity"}, "ground_state": {"method": "r²SCAN", "program": "dft", "energy_above_hull_meV_per_atom": 0, "magnetic_order": "none"}, "notes_on_the_results": {"notes": ["Relaxing moves the nearest atoms: 4 Ir by between 0.03 Å inwards and 0.24 Å outwards; 2 Al by 0.04 Å outwards.", "A learned potential (PET-OMat) gave DFT its first guess, and found no other low minimum by pushing the atoms around this vacancy."]}, "run_times": {"this_property": ["The learned potential PET-OMat, relaxations of a supercell with a vacancy (47 atoms, 1 defect position): 40 s on 16 vCPUs (AMD EPYC).", "r²SCAN relaxation in a fixed cell, 2 runs (16 k-points, 4 steps): 27 s (48 atoms) and 29 s (47 atoms) on 16 vCPUs (AMD EPYC).", "r²SCAN single point, 5 runs: from 12 s (12 atoms, 768 k-points) to 1.9 min (47 atoms, 192 k-points) on 16 vCPUs (AMD EPYC), summing to 3.7 min.", "r²SCAN single point (12 atoms, 64 k-points): 12 s on 4 vCPUs (AMD EPYC).", "Together these used 86 vCPU-minutes.", "Its runs, timed or not, include those on the perfect crystal, but not any shared ones behind its element's energy."]}}